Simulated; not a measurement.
{"material": "HfO2 with La on 12.5% of the cation sites and compensating vacancies on 3.12% of the O sites, stress-free", "wanted": "its permittivity, stiffness and piezoelectric constants", "series": ["Fluorite oxides with 4 La on cation sites and 2 anion vacancies, in a cell of 32 formula units, stress-free: the host changes", "HfO2 with 4 X on cation sites and 2 anion vacancies, in a cell of 32 formula units, stress-free: the element X changes", "HfO2 with 2n La on cation sites and n anion vacancies, in a cell of 32 formula units, stress-free: the number n changes", "HfO2 with 4 La on cation sites and 2 anion vacancies, in a cell of 32 formula units, stress-free: the dopants' arrangement changes"], "method": "Plane-wave PAW DFT in our DFT code, at 0 K, in a neutral periodic cell of 32 formula units, Hf28La4O62, with a smooth cutoff centred at 570 eV (510 in HSE06). Structures were searched with the learned potential PET-MAD, and relaxed on the forces of r²SCAN+rVV10. The cations are in one fixed quasi-random arrangement. Vacancies and guest anions are on the lowest sites that a search of each stress-free phase found. The search for the tetragonal phase leans against forms in which Hf and Zr lose their eighth bond, so such a form can lie lower. The cell's edges are relaxed and its angles held, but for the monoclinic one. Values in r²SCAN, PBEsol, LDA and HSE06 are each relaxed again in that functional, on its own lattice. Gaps are between the last filled and the first empty level on four k-points that include Γ, after a search for lower electronic states. Optical permittivities and Born charges are by perturbation theory, on k-points that our DFT code refines. The ions' harmonic response, the stiffness and the Berry phases are by finite differences on the k-point (¼, ¼, ¼), and in HSE06 on those four points.", "definitions": "Permittivities are relative and at fixed strain, stiffnesses are at fixed field, and piezoelectric constants are the proper ones. All are those of one domain, with no part from moving walls, hopping defects or a change of phase. Axes 1, 2 and 3 are x, y and z, which lie along or near each cell's a, b and c. In the polar phase a is the long axis, and c points along the polarisation as counted from the fluorite structure. The tetragonal phase has a cell like the fluorite's, and its fourfold axis is that of its largest shift, which is usually a. d33f is along c, with the plane across it clamped. A mean is a third of the trace. The effective polar frequency is that at which one vibration with all the Born charges' strength would give the ions' part of the permittivity. The shifts are means along axis 3, for a field or a strain along it, and linearity is tested only there. Coordinations are Hoppe's effective ones.", "known_errors": ["Mean errors of r²SCAN+rVV10 against measurements at room temperature, with marks that were set beforehand: monoclinic and polar fluorites' static permittivity, 17% on 4 values (mark 25%); bulk yttria-stabilised zirconia's static permittivity, 21% on 4 values (mark 20%) and 44% on 1 change with doping, which misses; doped tetragonal and cubic films' static permittivity, 41% on 6 values (mark 25%), which misses; yttria-stabilised zirconia's optical permittivity, 9% on 1 value (mark 10%).", "For HfO2 and its alloys alone, the sizes were off by these amounts: static permittivity −31 to +145% (8 values).", "For ZrO2 and its alloys alone, the sizes were off by these amounts: static permittivity −11 to +27% (6 values); optical permittivity +9% (1 value).", "Laboratories differ by up to about half on these permittivities. Stiffnesses, piezoelectric constants, strained films and uncompensated vacancies weren't checked against measurements.", "Against denser k-meshes, in one or two doped cells, the semilocal permittivities, stiffnesses and e33 moved by 0.2% at most, and the shears' e by under 2%, but the one k-point splits tetragonal HfO2's two equal principal values by up to 6%.", "In 16 polar cells VASP, along our DFT code's patterns of shifts, differed on average by 2.9% in the ions' part of ε33, 3.7% in e33 and 0.6% in C33.", "In 3 doped hafnias, the standard deviation between two or three quasi-random arrangements was 0 to 2% in the monoclinic phase's mean static permittivity, 1 to 5% in the polar one's, 18 to 39% in the tetragonal one's and 7 to 43% in e33.", "In 5 doped zirconias, the standard deviation between two or three quasi-random arrangements was 0 to 1% in the monoclinic phase's mean static permittivity, 1 to 10% in the polar one's, 2 to 7% in the tetragonal one's and 3 to 32% in e33."], "doubts": ["Some of these results are doubtful; see the notes after them."], "phases": {"polar orthorhombic (Pca2₁)": {"mean_static_permittivity": {"r²SCAN+rVV10": 23.7, "r²SCAN": 24.6, "PBEsol": 25.1, "LDA": 23.9, "HSE06": 24.2}, "static_permittivity_11_22_33": {"r²SCAN+rVV10": [22.3, 23.7, 24.9], "r²SCAN": [23.1, 24.6, 26.1], "PBEsol": [23.3, 25.6, 26.5], "LDA": [22.0, 24.5, 25.4], "HSE06": [22.0, 23.8, 26.8]}, "mean_optical_permittivity": {"r²SCAN+rVV10": 4.66, "r²SCAN": 4.64, "PBEsol": 5.06, "LDA": 5.09, "HSE06": 4.35}, "e33_C_per_m2": {"r²SCAN+rVV10": -0.33, "r²SCAN": -0.3, "PBEsol": -0.27, "LDA": -0.21, "HSE06": -0.09}, "e31_C_per_m2": {"r²SCAN+rVV10": -0.89, "r²SCAN": -1.28, "PBEsol": -0.97, "LDA": -0.61, "HSE06": -1.56}, "e32_C_per_m2": {"r²SCAN+rVV10": -1.06, "r²SCAN": -1.15, "PBEsol": -1.07, "LDA": -1.0, "HSE06": -1.3}, "e15_C_per_m2": {"r²SCAN+rVV10": -0.01, "r²SCAN": -0.2, "PBEsol": -0.02, "LDA": 0.21, "HSE06": -0.12}, "e24_C_per_m2": {"r²SCAN+rVV10": 0.58, "r²SCAN": 0.58, "PBEsol": 0.63, "LDA": 0.72, "HSE06": 0.55}, "d33_pm_per_V": {"r²SCAN+rVV10": 0.8, "r²SCAN": 1.4, "PBEsol": 1.2, "LDA": 1.0, "HSE06": 2.9}, "d31_pm_per_V": {"r²SCAN+rVV10": -2.1, "r²SCAN": -4.6, "PBEsol": -2.6, "LDA": -0.7, "HSE06": -6.0}, "d32_pm_per_V": {"r²SCAN+rVV10": -2.5, "r²SCAN": -2.5, "PBEsol": -2.7, "LDA": -2.8, "HSE06": -3.2}, "d15_pm_per_V": {"r²SCAN+rVV10": -0.5, "r²SCAN": -5.7, "PBEsol": -0.9, "LDA": 3.2, "HSE06": -4.1}, "d24_pm_per_V": {"r²SCAN+rVV10": 8.4, "r²SCAN": 9.6, "PBEsol": 9.9, "LDA": 10.6, "HSE06": 9.9}, "d33f_pm_per_V": {"r²SCAN+rVV10": -0.82, "r²SCAN": -0.88, "PBEsol": -0.62, "LDA": -0.32, "HSE06": 0.16}, "C11_C22_C33_GPa": {"r²SCAN+rVV10": [317, 366, 370], "r²SCAN": [285, 359, 358], "PBEsol": [299, 351, 355], "LDA": [340, 373, 377], "HSE06": [278, 359, 354]}, "C23_C13_C12_GPa": {"r²SCAN+rVV10": [136, 128, 127], "r²SCAN": [130, 113, 114], "PBEsol": [131, 121, 119], "LDA": [145, 141, 137], "HSE06": [128, 108, 104]}, "C44_C55_C66_GPa": {"r²SCAN+rVV10": [75, 64, 87], "r²SCAN": [72, 50, 84], "PBEsol": [70, 58, 83], "LDA": [75, 67, 90], "HSE06": [69, 46, 84]}, "Hill_bulk_and_shear_moduli_GPa": {"r²SCAN+rVV10": [202, 87], "r²SCAN": [185, 79], "PBEsol": [191, 81], "LDA": [214, 88], "HSE06": [177, 77]}, "gap_eV": {"r²SCAN+rVV10": 4.49, "r²SCAN": 4.52, "PBEsol": 3.98, "LDA": 3.92, "HSE06": 5.66}, "lattice_constants_A": {"r²SCAN+rVV10": [5.269, 5.094, 5.146], "r²SCAN": [5.289, 5.107, 5.16], "PBEsol": [5.261, 5.091, 5.142], "LDA": [5.211, 5.049, 5.099], "HSE06": [5.288, 5.11, 5.159]}, "what_explains_them_in_r²SCAN+rVV10": {"volume_per_cation_site_A3": 34.52, "density_g_per_cm3": 9.838, "by_element": {"La": {"coordination": 7.4, "bond_A": 2.442, "bader_charge_e": 2.15, "mean_born_charge_e": 4.24, "shift_against_O_pm_per_MV_per_cm": 1.0, "shift_against_O_pm_per_percent_of_strain": -0.56}, "Hf": {"coordination": 6.4, "bond_A": 2.124, "bader_charge_e": 2.72, "mean_born_charge_e": 5.16, "shift_against_O_pm_per_MV_per_cm": 0.86, "shift_against_O_pm_per_percent_of_strain": -0.34}, "O": {"coordination": 3.2, "bond_A": 2.137, "bader_charge_e": -1.37, "mean_born_charge_e": -2.6}}, "largest_shear_stress_that_the_held_shape_leaves_GPa": 0.8, "anions'_mean_polar_shift_A": 0.217, "vacancies'_and_guest_anions'_sites": [{"what": "anion vacancy", "bonded_sites": ["Hf", "Hf", "La"], "nearest_dopant_A": 2.0, "nearest_vacancy_A": 6.0}, {"what": "anion vacancy", "bonded_sites": ["Hf", "Hf", "Hf", "Hf"], "nearest_dopant_A": 4.1, "nearest_vacancy_A": 6.0}], "effective_polar_frequency_per_cm": 278, "ions'_part_of_the_permittivity_33": {"linear": 20.3, "between fields of ±1 MV/cm": 20.4}, "with_the_ions_clamped": {"e33_C_per_m2": 0.43, "C33_GPa": 428}, "ions'_part_of_e33_C_per_m2": {"linear": -0.76, "between strains of ±0.5%": -0.75}}}, "tetragonal (P4₂/nmc)": {"mean_static_permittivity": {"r²SCAN+rVV10": 33.7, "r²SCAN": 31.2, "PBEsol": 34.0, "LDA": 35.3, "HSE06": 30.9}, "static_permittivity's_principal_values": {"r²SCAN+rVV10": [27.8, 28.1, 45.1], "r²SCAN": [26.3, 28.5, 38.8], "PBEsol": [28.3, 30.0, 43.6], "LDA": [25.6, 29.1, 51.1], "HSE06": [27.0, 27.5, 38.2]}, "mean_optical_permittivity": {"r²SCAN+rVV10": 4.69, "r²SCAN": 4.66, "PBEsol": 5.09, "LDA": 5.13, "HSE06": 4.38}, "Hill_bulk_and_shear_moduli_GPa": {"r²SCAN+rVV10": [178, 61]}, "gap_eV": {"r²SCAN+rVV10": 4.41, "r²SCAN": 4.49, "PBEsol": 3.93, "LDA": 3.91, "HSE06": 5.64}, "lattice_constants_A": {"r²SCAN+rVV10": [5.191, 5.137, 5.133], "r²SCAN": [5.206, 5.154, 5.153], "PBEsol": [5.183, 5.132, 5.128], "LDA": [5.133, 5.084, 5.081], "HSE06": [5.2, 5.151, 5.146]}, "share_of_Hf_and_Zr_with_eight_bonds_of_those_that_vacancies_allow": {"r²SCAN+rVV10": 0.48, "r²SCAN": 0.43, "PBEsol": 0.48, "LDA": 0.62, "HSE06": 0.48}, "note": "In r²SCAN+rVV10 it's nearer to the cubic phase than to the tetragonal one.", "what_explains_them_in_r²SCAN+rVV10": {"volume_per_cation_site_A3": 34.22, "density_g_per_cm3": 9.925, "by_element": {"La": {"coordination": 7.6, "bond_A": 2.439, "bader_charge_e": 2.15, "mean_born_charge_e": 4.22, "shift_against_O_pm_per_MV_per_cm": 0.64}, "Hf": {"coordination": 6.7, "bond_A": 2.139, "bader_charge_e": 2.73, "mean_born_charge_e": 5.21, "shift_against_O_pm_per_MV_per_cm": 1.32}, "O": {"coordination": 3.3, "bond_A": 2.155, "bader_charge_e": -1.37, "mean_born_charge_e": -2.63}}, "largest_shear_stress_that_the_held_shape_leaves_GPa": 0.9, "anions'_mean_tetragonal_shift_along_a_b_c_A": [0.13, 0.04, 0.11], "vacancies'_and_guest_anions'_sites": [{"what": "anion vacancy", "bonded_sites": ["Hf", "Hf", "Hf", "Hf"], "nearest_dopant_A": 4.3, "nearest_vacancy_A": 6.3}, {"what": "anion vacancy", "bonded_sites": ["Hf", "Hf", "Hf", "Hf"], "nearest_dopant_A": 4.3, "nearest_vacancy_A": 6.3}], "effective_polar_frequency_per_cm": 226, "ions'_part_of_the_permittivity_33": {"linear": 24.1, "between fields of ±1 MV/cm": 29.2}}}, "monoclinic (P2₁/c)": {"mean_static_permittivity": {"r²SCAN+rVV10": 18.5, "r²SCAN": 19.0, "PBEsol": 19.4, "LDA": 18.4, "HSE06": 18.3}, "static_permittivity's_principal_values": {"r²SCAN+rVV10": [16.0, 19.0, 20.5], "r²SCAN": [16.4, 19.4, 21.2], "PBEsol": [16.8, 19.9, 21.6], "LDA": [15.9, 18.9, 20.5], "HSE06": [16.0, 18.6, 20.3]}, "mean_optical_permittivity": {"r²SCAN+rVV10": 4.52, "r²SCAN": 4.49, "PBEsol": 4.89, "LDA": 4.92, "HSE06": 4.2}, "Hill_bulk_and_shear_moduli_GPa": {"r²SCAN+rVV10": [179, 85]}, "gap_eV": {"r²SCAN+rVV10": 4.18, "r²SCAN": 4.22, "PBEsol": 3.7, "LDA": 3.66, "HSE06": 5.34}, "lattice_constants_A": {"r²SCAN+rVV10": [5.325, 5.176, 5.231], "r²SCAN": [5.354, 5.198, 5.236], "PBEsol": [5.328, 5.18, 5.226], "LDA": [5.272, 5.135, 5.187], "HSE06": [5.361, 5.207, 5.232]}, "what_explains_them_in_r²SCAN+rVV10": {"angles_deg": [90.0, 90.0, 98.4], "volume_per_cation_site_A3": 35.66, "density_g_per_cm3": 9.525, "by_element": {"La": {"coordination": 6.6, "bond_A": 2.392, "bader_charge_e": 2.15, "mean_born_charge_e": 4.26, "shift_against_O_pm_per_MV_per_cm": 0.65}, "Hf": {"coordination": 6.5, "bond_A": 2.123, "bader_charge_e": 2.71, "mean_born_charge_e": 5.09, "shift_against_O_pm_per_MV_per_cm": 0.57}, "O": {"coordination": 3.3, "bond_A": 2.137, "bader_charge_e": -1.36, "mean_born_charge_e": -2.57}}, "largest_shear_stress_that_the_held_shape_leaves_GPa": 0.3, "vacancies'_and_guest_anions'_sites": [{"what": "anion vacancy", "bonded_sites": ["Hf", "Hf", "La"], "nearest_dopant_A": 2.1, "nearest_vacancy_A": 5.5}, {"what": "anion vacancy", "bonded_sites": ["Hf", "Hf", "Hf"], "nearest_dopant_A": 3.6, "nearest_vacancy_A": 5.5}], "effective_polar_frequency_per_cm": 319, "ions'_part_of_the_permittivity_33": {"linear": 14.4, "between fields of ±1 MV/cm": 14.5}}}}, "changes": {"from": "HfO2, stress-free", "the polar phase's mean static permittivity": {"r²SCAN+rVV10": 2.8, "r²SCAN": 3.0, "PBEsol": 2.8, "LDA": 2.8, "HSE06": 3.4, "methods_agree_on_the_sign": "yes"}, "the polar phase's e33, in C/m²": {"r²SCAN+rVV10": 1.07, "r²SCAN": 0.97, "PBEsol": 1.07, "LDA": 1.26, "HSE06": 1.21, "methods_agree_on_the_sign": "yes"}, "the polar phase's d33 with its plane clamped, in pm/V": {"r²SCAN+rVV10": 2.6, "r²SCAN": 2.22, "PBEsol": 2.8, "LDA": 3.32, "HSE06": 3.27, "methods_agree_on_the_sign": "yes"}, "the tetragonal phase's mean static permittivity": {"r²SCAN+rVV10": -45.9, "r²SCAN": -90.9, "PBEsol": -51.4, "LDA": -20.9, "HSE06": -50.4, "methods_agree_on_the_sign": "yes"}, "the monoclinic phase's mean static permittivity": {"r²SCAN+rVV10": 1.2, "r²SCAN": 1.4, "PBEsol": 1.2, "LDA": 0.9, "HSE06": 1.3, "methods_agree_on_the_sign": "yes"}}, "r²SCAN+rVV10_structure_of_the_polar_phase": {"cell_A": [[10.537, 0.0, 0.0], [0.0, 10.188, 0.0], [0.0, 0.0, 10.292]], "fractional_positions": {"La": "0.9933 0.0007 0.9915; 0.7577 0.5079 0.7559; 0.5007 0.5168 0.4973; 0.4918 0.2285 0.2559", "Hf": "0.9967 0.9882 0.5068; 0.0286 0.7498 0.7445; 0.0200 0.7514 0.2519; 0.9821 0.4920 0.9900; 0.9885 0.4869 0.4909; 0.0172 0.2612 0.7432; 0.9888 0.2575 0.2366; 0.7722 0.9908 0.7413; 0.7808 0.9914 0.2653; 0.7368 0.7688 0.0164; 0.7451 0.7607 0.5070; 0.7518 0.4840 0.2614; 0.7301 0.2619 0.0036; 0.7378 0.2530 0.5030; 0.4895 0.9875 0.9904; 0.4990 0.9914 0.5105; 0.4877 0.7584 0.7456; 0.5209 0.7838 0.2522; 0.4853 0.4915 0.0173; 0.5168 0.2565 0.7521; 0.2641 0.9970 0.7443; 0.2545 0.0009 0.2279; 0.2390 0.7503 0.9998; 0.2392 0.7468 0.4984; 0.2695 0.4817 0.7556; 0.2356 0.4819 0.2390; 0.2351 0.2588 0.0028; 0.2436 0.2618 0.5025", "O": "0.8499 0.8465 0.8695; 0.8914 0.8466 0.6269; 0.8847 0.8504 0.3818; 0.8761 0.8431 0.1358; 0.9571 0.5842 0.8113; 0.8333 0.5892 0.5437; 0.9232 0.5858 0.3035; 0.8046 0.5879 0.0088; 0.8807 0.3312 0.8818; 0.8949 0.3498 0.6149; 0.8606 0.3508 0.3716; 0.8726 0.3765 0.1251; 0.9376 0.0851 0.7852; 0.8229 0.0784 0.5624; 0.9518 0.0869 0.3349; 0.8363 0.1255 0.1144; 0.6041 0.8482 0.8840; 0.6318 0.8979 0.6320; 0.6377 0.8858 0.3869; 0.6388 0.9106 0.1331; 0.6186 0.6590 0.6388; 0.6596 0.6451 0.3464; 0.5767 0.6581 0.0980; 0.6074 0.3802 0.8878; 0.6397 0.3701 0.6329; 0.6284 0.3797 0.3768; 0.6279 0.3953 0.1286; 0.6867 0.1431 0.8287; 0.5698 0.1565 0.5735; 0.6825 0.1360 0.3426; 0.5795 0.1485 0.0578; 0.3566 0.8609 0.8680; 0.3853 0.8636 0.6097; 0.3849 0.8555 0.1157; 0.4542 0.5955 0.8503; 0.3370 0.6231 0.6254; 0.4002 0.7109 0.3822; 0.3239 0.5970 0.0964; 0.3681 0.3542 0.8795; 0.3814 0.3511 0.6327; 0.3454 0.4036 0.3776; 0.3640 0.3618 0.1226; 0.4368 0.0839 0.8172; 0.3294 0.0973 0.5796; 0.4280 0.9795 0.3249; 0.3399 0.0974 0.0712; 0.1228 0.8739 0.8649; 0.1413 0.8884 0.6214; 0.1391 0.8914 0.3732; 0.1391 0.8713 0.1262; 0.1923 0.6420 0.8385; 0.0816 0.6510 0.5730; 0.1664 0.6377 0.3382; 0.0699 0.6449 0.0804; 0.1218 0.3851 0.8735; 0.1390 0.3998 0.6223; 0.1013 0.3666 0.3658; 0.1151 0.3844 0.1161; 0.1748 0.1434 0.8443; 0.0856 0.1543 0.5739; 0.2622 0.1649 0.3331; 0.1121 0.1409 0.1265"}}, "notes_on_the_results": {"doubts": ["In LDA and HSE06 the polar cell lies 25% of the way from the pure phase to the antipolar phase, so its piezoelectric constants can be far from an undistorted one's.", "In every method the tetragonal cell has distorted with the cell's own period, and only 43 to 62% of the Hf and Zr that could have eight bonds keep them. That can halve its permittivity.", "The tetragonal phase's ions don't respond linearly to fields of ±1 MV/cm in r²SCAN+rVV10, so its linear values may hold only for much smaller ones."]}, "run_times": ["one phase's search with PET-MAD, and its r²SCAN+rVV10 relaxations in our DFT code, 3 runs (94 atoms): 1,418 to 2,703 s each on 4 vCPUs (AMD EPYC).", "one phase's search with PET-MAD, and its r²SCAN+rVV10 relaxations in our DFT code, 3 runs (94 atoms): 2,529 to 3,217 s each on 8 vCPUs (AMD EPYC).", "r²SCAN+rVV10 relaxations and responses to fields and strains, for 3 phases, in our DFT code (94 atoms): 3,082 s on 16 vCPUs (AMD EPYC).", "the phases relaxed again in r²SCAN, in our DFT code, with steps from PET-MAD (94 atoms): 125 s on 8 vCPUs (AMD EPYC).", "r²SCAN relaxations and responses to fields and strains, for 3 phases, in our DFT code (94 atoms): 1,512 s on 16 vCPUs (AMD EPYC).", "the phases relaxed again in PBEsol, in our DFT code, with steps from PET-MAD (94 atoms): 141 s on 8 vCPUs (AMD EPYC).", "PBEsol relaxations and responses to fields and strains, for 3 phases, in our DFT code (94 atoms): 1,164 s on 16 vCPUs (AMD EPYC).", "the phases relaxed again in LDA, in our DFT code, with steps from PET-MAD (94 atoms): 161 s on 8 vCPUs (AMD EPYC).", "LDA relaxations and responses to fields and strains, for 3 phases, in our DFT code (94 atoms): 1,021 s on 16 vCPUs (AMD EPYC).", "HSE06 relaxations and responses to fields and strains, for 3 phases, in our DFT code (94 atoms): 546 s on one H200."]}